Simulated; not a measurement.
{"formula": "CaPd4Ag", "space_group": "F-43m", "property": "surface energy and work function", "of": {"face": "(1 0 0)", "terminations": ["2 Pd, with Ca at 0.94 Å beneath it as cut", "Ag, with 2 Pd at 0.94 Å beneath it as cut"]}, "method": {"name": "r²SCAN on a slab", "program": "dft", "known_error": "In our r²SCAN tests, work functions were 0.2 eV too low on average and up to 0.7 (37 faces of 16 crystals), and five elements' mean surface energies within 21% of measurement; compounds' are untested."}, "notes": ["The surface stress is rough: in our test on one face of a metal, it went from 0.8 to 1.9 N/m with the mesh and the thickness.", "The cut breaks 21.3 Pd–Ag (3.11 Å), 14.2 Ca–Pd (3.11 Å), 14.2 Pd–Pd (2.66 Å) and 7.1 Ca–Ag (3.25 Å) bonds per nm², for the two new faces together.", "The slab's two sides differ, so its energy and stress are their means, and any pair of numbers is in the order of the terminations.", "The slab is bare and stoichiometric. A learned potential (PET-OMat) chose its cut and starting positions, from which r²SCAN relaxed it, with its middle held. A reconstruction may have been missed, and no other thickness was tried."], "values": {"mean_surface_energy_J_per_m2": 1.36, "work_function_eV": [4.34, 4.51], "mean_tensile_surface_stress_averaged_over_directions_N_per_m": 1.1, "outer_atoms_move_out_from_slab_middle_A": [{"Pd": -0.09}, {"Ag": -0.38}]}, "structure": {"cell": {"a": 7.505}, "sites": [["Ca", "4a", 0, 0, 0], ["Pd", "16e", 0.6246, 0.6246, 0.6246], ["Ag", "4c", 0.25, 0.25, 0.25]], "relaxed_in": "r²SCAN", "starting_structure": "a calculated one from the Alexandria database", "slab": {"atoms": 24, "thickness_A": 15.0, "surface_cell": {"a": 5.31, "b": 5.31, "gamma": 90.0}}}, "ground_state": {"method": "r²SCAN", "program": "dft", "energy_above_hull_meV_per_atom": 16, "magnetic_order": "none"}, "notes_on_the_results": {"notes": ["Another cut of this face gives 1.3 J/m²."]}, "run_times": {"this_property": ["The learned potential PET-OMat, first guess at the structure, which DFT may not use (6 atoms): 11 s on 4 vCPUs (AMD EPYC).", "The learned potential PET-OMat, screening and relaxations of candidate slabs, 3 runs (at most 112 atoms): from 41 s (1 face) to 2.1 min (7 faces) on 16 vCPUs, summing to 3.5 min.", "r²SCAN relaxation in a fixed cell, 6 runs (cell with vacuum, 4 steps): from 15 s (24 atoms, 49 k-points) to 4.5 min (60 atoms, 20 k-points) on 16 vCPUs, summing to 7.8 min.", "r²SCAN single point, 9 runs: from 16 s (24 atoms, 121 k-points, cell with vacuum) to 11 min (60 atoms, 48 k-points, cell with vacuum) on 16 vCPUs, summing to 22 min.", "r²SCAN single point, 3 runs (6 atoms): from 1.9 min (1,815 k-points) to 3.9 min (2,200 k-points) on 4 vCPUs (Intel Xeon), summing to 8.2 min.", "Together these used 9.5 vCPU-hours.", "These runs were for 6 cuts of its faces together."]}}